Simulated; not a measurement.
{"material": "amorphous Zr₀.₇La₀.₃O₁.₁₃N₀.₄₈ on 4H-SiC", "family": "amorphous insulators on GaN and silicon carbide", "design": {"channel": "4H-SiC", "host": "Zr", "guest": "La", "share": 0.3, "nitrogen": 0.3}, "what": "one cell of amorphous Zr₀.₇La₀.₃O₁.₁₃N₀.₄₈", "formula": "La11Zr26N17O43", "method": "Quenched from the melt with the learned potential PET-MAD, which also gave the vibrations, and relaxed with its cell in r²SCAN (our DFT code). The gap with vibrations is from one snapshot, so its difference from the gap at rest is noisy. A gap is at Γ. It passes over one filled level for every 20 anions, and up to as many empty ones that are spread over fewer than ten atoms. The optical permittivity is from r²SCAN in VASP.", "check_against_measurements": {"summary": "Barriers for holes were compared with 18 photoemission values from three groups, mostly of simple oxides on GaN. A change of insulator within one group's values was 0.63 eV off, against 1.03 eV for predicting no change, but among the metal oxides alone it was hardly better than predicting no change. Barriers for electrons failed the same check (1.6 eV off, no better than no change), and oxynitrides, the interface's own dipole and the other properties are unchecked.", "properties": {"barrier for holes": {"bar": "missed, with an error in a change of 0.63 eV, where 0.5 was allowed and predicting no change gives 1.03", "least_change_taken_as_resolved": "0.65 eV"}}, "failed": {"barrier for electrons": "an error in a change of 1.63 eV, against a bar of 0.50 and 1.60 for predicting no change"}}, "known_limit": "Against 12 measured cases on GaN and SiC, ten of this method's conduction edges were within about 0.8 eV, as often high as low. MgO's was about 3 eV too low, and that of an oxide of Al and Ti 1.5 eV too high. So a change in the barrier for electrons between insulators was no better than predicting none.", "caveats": ["By our own rule, a cell is partly crystallised if its cations' strongest Bragg peak is over half a perfect crystal's. Glassy ones have 0.15 to 0.4 of it, and some lie between.", "The hybrid's gaps of these glasses can miss those of real films by about 2 eV either way. Silica's is 9.9 eV against a measured 8.9 (Afanas'ev and Stesmans, 2000), and MgO's barriers on GaN are 2.3 eV for holes and 0.1 for electrons, against a measured 1.2 and 2.8 (Supardan and colleagues, 2019)."], "quench_ps": 13.8, "partly_crystallised": false, "density_g_cm3": 5.472, "optical_permittivity_zz": 4.931, "gap_ev": {"r2scan": 2.858, "hse06": 3.613, "dielectric_dependent_pbe0": 3.994, "dielectric_dependent_pbe0_with_vibrations": 4.014}, "cations": {"La": {"anions_around": 6.455, "median_bond_angstrom": 2.491}, "Zr": {"anions_around": 5.731, "median_bond_angstrom": 2.135}}, "largest_force_left_ev_angstrom": 0.044, "structure_from_learned_potential": {"lattice_angstrom": [[11.338, 0.0, 0.0], [0.0, 11.338, 0.0], [0.0, 0.0, 11.338]], "sites_fractional": [["O", 0.4322, 0.7822, 0.7725], ["N", 0.1371, 0.78, 0.601], ["O", 0.0296, 0.0956, 0.2336], ["N", 0.2746, 0.9676, 0.7551], ["La", 0.1461, 0.3793, 0.3831], ["Zr", 0.8131, 0.6034, 0.5183], ["O", 0.4479, 0.1427, 0.6712], ["La", 0.6879, 0.3981, 0.2736], ["Zr", 0.9648, 0.2973, 0.616], ["O", 0.5311, 0.2123, 0.8772], ["O", 0.8948, 0.6188, 0.9597], ["La", 0.9575, 0.5515, 0.1412], ["N", 0.9386, 0.6615, 0.7238], ["O", 0.9659, 0.4618, 0.5274], ["O", 0.8036, 0.0396, 0.1465], ["La", 0.4146, 0.2138, 0.4889], ["Zr", 0.5363, 0.5198, 0.9769], ["O", 0.6653, 0.0281, 0.6963], ["Zr", 0.4473, 0.0167, 0.0842], ["Zr", 0.3884, 0.2816, 0.9269], ["N", 0.2917, 0.923, 0.0783], ["O", 0.2768, 0.2255, 0.3185], ["Zr", 0.2544, 0.557, 0.9068], ["N", 0.0385, 0.8617, 0.0577], ["Zr", 0.4966, 0.7824, 0.9522], ["Zr", 0.1311, 0.7451, 0.4091], ["Zr", 0.2422, 0.7868, 0.7492], ["N", 0.9578, 0.41, 0.7711], ["La", 0.9254, 0.9059, 0.2515], ["O", 0.0224, 0.9088, 0.7807], ["O", 0.1944, 0.579, 0.4631], ["O", 0.2294, 0.2307, 0.8678], ["O", 0.1335, 0.4539, 0.9858], ["La", 0.1425, 0.0366, 0.5903], ["Zr", 0.4486, 0.9088, 0.4164], ["Zr", 0.083, 0.5817, 0.6232], ["Zr", 0.6632, 0.7291, 0.2215], ["N", 0.9597, 0.7013, 0.4682], ["Zr", 0.9268, 0.2196, 0.1576], ["N", 0.1638, 0.7267, 0.9073], ["O", 0.0423, 0.1789, 0.7351], ["Zr", 0.971, 0.7833, 0.9101], ["Zr", 0.068, 0.3105, 0.8867], ["Zr", 0.7028, 0.9447, 0.5431], ["Zr", 0.1937, 0.7732, 0.0833], ["N", 0.0011, 0.1904, 0.9922], ["O", 0.5799, 0.0573, 0.4529], ["O", 0.4588, 0.0072, 0.2651], ["O", 0.3375, 0.45, 0.2723], ["O", 0.61, 0.5822, 0.1404], ["O", 0.312, 0.7925, 0.3768], ["N", 0.2344, 0.5783, 0.725], ["N", 0.5986, 0.8523, 0.0997], ["O", 0.5417, 0.7607, 0.3523], ["N", 0.5142, 0.9679, 0.9165], ["Zr", 0.8342, 0.5302, 0.8124], ["La", 0.8678, 0.063, 0.7763], ["O", 0.2775, 0.3676, 0.5605], ["O", 0.0079, 0.3686, 0.2284], ["Zr", 0.7043, 0.9809, 0.008], ["O", 0.7209, 0.5728, 0.3746], ["N", 0.3871, 0.6444, 0.0091], ["N", 0.792, 0.3531, 0.1072], ["O", 0.3437, 0.1737, 0.0802], ["Zr", 0.9471, 0.8109, 0.6192], ["O", 0.7389, 0.9334, 0.3517], ["O", 0.6775, 0.4224, 0.8857], ["O", 0.8164, 0.8905, 0.9069], ["O", 0.5221, 0.8708, 0.5857], ["O", 0.4674, 0.6104, 0.5849], ["O", 0.0911, 0.9209, 0.3913], ["O", 0.7143, 0.5485, 0.6686], ["O", 0.6001, 0.1267, 0.1102], ["N", 0.5047, 0.3641, 0.0657], ["O", 0.1201, 0.6825, 0.2275], ["O", 0.8367, 0.7201, 0.199], ["La", 0.2143, 0.0385, 0.2727], ["Zr", 0.4004, 0.3015, 0.2071], ["O", 0.0756, 0.2182, 0.499], ["O", 0.5151, 0.37, 0.587], ["N", 0.4051, 0.4473, 0.8472], ["Zr", 0.3769, 0.4683, 0.6607], ["O", 0.8135, 0.2226, 0.6309], ["Zr", 0.4612, 0.9824, 0.7388], ["La", 0.628, 0.2591, 0.7051], ["Zr", 0.5901, 0.7011, 0.6769], ["La", 0.1593, 0.0344, 0.9303], ["N", 0.7408, 0.767, 0.5875], ["O", 0.3148, 0.0214, 0.471], ["O", 0.7784, 0.2121, 0.3113], ["O", 0.8826, 0.9756, 0.5796], ["La", 0.4022, 0.6093, 0.3807], ["O", 0.7444, 0.1379, 0.9163], ["O", 0.6103, 0.6683, 0.8645], ["Zr", 0.6699, 0.2748, 0.0026], ["Zr", 0.6625, 0.0872, 0.285], ["O", 0.5343, 0.2599, 0.3119]]}, "structure_after_r2scan": {"lattice_angstrom": [[11.15, 0.039, 0.195], [0.039, 11.404, -0.214], [0.195, -0.214, 11.526]], "sites_fractional": [["O", 0.4389, 0.787, 0.7705], ["N", 0.1408, 0.7823, 0.5995], ["O", 0.0323, 0.0937, 0.2201], ["N", 0.2749, 0.9684, 0.7576], ["La", 0.1454, 0.3787, 0.3818], ["Zr", 0.8199, 0.5946, 0.5223], ["O", 0.4434, 0.1467, 0.6736], ["La", 0.6865, 0.3975, 0.2769], ["Zr", 0.972, 0.2953, 0.619], ["O", 0.5326, 0.211, 0.8763], ["O", 0.8922, 0.6209, 0.9587], ["La", 0.9557, 0.5492, 0.1351], ["N", 0.9418, 0.6581, 0.7247], ["O", 0.9736, 0.4569, 0.531], ["O", 0.7963, 0.0325, 0.1477], ["La", 0.4099, 0.2135, 0.4917], ["Zr", 0.5317, 0.5236, 0.9795], ["O", 0.6631, 0.0318, 0.6935], ["Zr", 0.4447, 0.0175, 0.087], ["Zr", 0.3864, 0.283, 0.9287], ["N", 0.2869, 0.9244, 0.0848], ["O", 0.2798, 0.2255, 0.3201], ["Zr", 0.2493, 0.5614, 0.9008], ["N", 0.0323, 0.8601, 0.0553], ["Zr", 0.4911, 0.7848, 0.9478], ["Zr", 0.1314, 0.7454, 0.4049], ["Zr", 0.2438, 0.7893, 0.7465], ["N", 0.9606, 0.408, 0.7738], ["La", 0.9253, 0.9046, 0.2468], ["O", 0.0205, 0.9063, 0.7808], ["O", 0.1977, 0.5797, 0.4544], ["O", 0.2277, 0.2257, 0.8749], ["O", 0.1268, 0.4591, 0.9814], ["La", 0.1436, 0.0296, 0.597], ["Zr", 0.4514, 0.9098, 0.4173], ["Zr", 0.0936, 0.5836, 0.6164], ["Zr", 0.6572, 0.7354, 0.209], ["N", 0.9662, 0.6931, 0.4755], ["Zr", 0.9262, 0.2222, 0.1596], ["N", 0.1637, 0.7315, 0.903], ["O", 0.0434, 0.1785, 0.7349], ["Zr", 0.9682, 0.7824, 0.9086], ["Zr", 0.0659, 0.3077, 0.8867], ["Zr", 0.7047, 0.9434, 0.5402], ["Zr", 0.1929, 0.7746, 0.0804], ["N", 0.9968, 0.1898, 0.9899], ["O", 0.579, 0.0617, 0.4552], ["O", 0.4622, 0.0045, 0.2669], ["O", 0.3456, 0.4455, 0.2795], ["O", 0.6037, 0.5836, 0.1393], ["O", 0.315, 0.791, 0.3826], ["N", 0.2403, 0.5862, 0.7211], ["N", 0.5938, 0.8528, 0.0914], ["O", 0.5461, 0.7599, 0.3494], ["N", 0.511, 0.9702, 0.9188], ["Zr", 0.8356, 0.5314, 0.8127], ["La", 0.8665, 0.0633, 0.7742], ["O", 0.2726, 0.3779, 0.5641], ["O", 0.0097, 0.3693, 0.2268], ["Zr", 0.7032, 0.9826, 0.0067], ["O", 0.7331, 0.5584, 0.3829], ["N", 0.3772, 0.649, 0.0058], ["N", 0.7929, 0.3539, 0.1065], ["O", 0.3407, 0.1738, 0.08], ["Zr", 0.9448, 0.8059, 0.6251], ["O", 0.7374, 0.9356, 0.3527], ["O", 0.6785, 0.4225, 0.889], ["O", 0.8117, 0.8888, 0.9006], ["O", 0.5217, 0.8758, 0.5809], ["O", 0.4743, 0.6075, 0.5859], ["O", 0.0865, 0.9176, 0.3871], ["O", 0.7154, 0.5481, 0.6721], ["O", 0.5949, 0.1326, 0.114], ["N", 0.4986, 0.3673, 0.0629], ["O", 0.1154, 0.6913, 0.2249], ["O", 0.8335, 0.7178, 0.1985], ["La", 0.2127, 0.0392, 0.2809], ["Zr", 0.4051, 0.2957, 0.2078], ["O", 0.085, 0.2138, 0.4996], ["O", 0.5187, 0.3669, 0.5816], ["N", 0.4018, 0.4446, 0.8456], ["Zr", 0.3822, 0.4683, 0.6621], ["O", 0.8175, 0.2223, 0.6303], ["Zr", 0.4645, 0.9893, 0.741], ["La", 0.6265, 0.2622, 0.7034], ["Zr", 0.5934, 0.6985, 0.6793], ["La", 0.1543, 0.0358, 0.943], ["N", 0.7431, 0.7657, 0.5889], ["O", 0.3133, 0.0221, 0.4717], ["O", 0.7811, 0.2134, 0.305], ["O", 0.8843, 0.9697, 0.5814], ["La", 0.408, 0.6074, 0.3876], ["O", 0.7442, 0.1361, 0.9204], ["O", 0.6073, 0.6657, 0.8656], ["Zr", 0.6693, 0.2793, 0.0016], ["Zr", 0.6588, 0.0894, 0.2858], ["O", 0.535, 0.2568, 0.3147]]}, "run_times": ["r²SCAN and HSE06 on the channel's crystal in our DFT code (8 atoms): 8 s on 16 vCPUs (Intel Xeon).", "melt, quench and vibrations of the glass with PET-MAD, 6 runs (97 atoms): 1,765 to 2,330 s each on 4 vCPUs (AMD EPYC).", "r²SCAN relaxation of the glass in our DFT code, 6 runs (97 atoms): 179 to 598 s each on 16 vCPUs (AMD EPYC).", "levels of the glass in our DFT code, once with HSE06 and twice with dielectric-dependent PBE0, 6 runs (97 atoms): 242 to 508 s each on 16 vCPUs (AMD EPYC, Intel Xeon).", "melt and quench of the insulator on the channel with PET-MAD, 10 runs (275 atoms): 954 to 1,276 s each on 16 vCPUs (AMD EPYC).", "r²SCAN relaxation of the stack in our DFT code, 10 runs (371 atoms): 289 to 751 s each on 16 vCPUs (Intel Xeon)."]}